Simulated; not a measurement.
{"formula": "CsCoRuF6", "space_group": "P-1", "property": "a calculation that gave no result", "of": {"calculation": "magnetocrystalline anisotropy", "settings": {"functional": "r2SCAN", "self-consistent": false}}, "method": {"name": "magnetocrystalline anisotropy, for the crystal as relaxed in r²SCAN+U (U = 2.3 eV on Co)", "program": "dft"}, "notes": ["The remaining notes are on the crystal's structure and ground state.", "The crystal's structure is within 0.1 Å of space group C2/m.", "r²SCAN+U can choose the wrong magnetic order, or give one to a crystal that really has none.", "With a U, an order of the d orbitals can distort a crystal far more than it really does."], "caution": "The crystal's structure or ground state is in some doubt; see the notes after the results.", "structure": {"cell": {"a": 7.388, "b": 7.417, "c": 7.42, "alpha": 60.23, "beta": 60.54, "gamma": 60.37}, "sites": [["Cs", "2i", 0.3796, 0.3702, 0.3677], ["Co", "1a", 0, 0, 0], ["Co", "1d", 0.5, 0, 0], ["Ru", "1b", 0, 0, 0.5], ["Ru", "1c", 0, 0.5, 0], ["F", "2i", 0.0625, 0.6715, 0.0851], ["F", "2i", 0.0656, 0.0827, 0.6713], ["F", "2i", 0.0905, 0.671, 0.6715], ["F", "2i", 0.3169, 0.93, 0.3271], ["F", "2i", 0.3175, 0.3275, 0.9319], ["F", "2i", 0.3187, 0.9288, 0.9327]], "relaxed_in": "r²SCAN+U (U = 2.3 eV on Co)", "starting_structure": "a calculated one from the Alexandria database"}, "ground_state": {"method": "r²SCAN+U", "program": "dft", "energy_above_hull_meV_per_atom": 30, "magnetic_order": "ferrimagnetic", "kind_of_order_is_decided_in_this_method": false}, "notes_on_the_results": {"notes": ["The anisotropy is not settled, since the spins' response to spin–orbit coupling comes out unstable. An unstable response may be the method's fault, or the calculated collinear order may be no minimum.", "The remaining notes are on the crystal's structure and ground state.", "The crystal's relaxation began in space group Imma with 18 atoms in the primitive cell, and didn't keep that symmetry.", "The magnetic order is undecided, since the lowest states are too close to rank with confidence.", "The crystal has moments on Ru, which has no U, and in our tests on such compounds the gap in r²SCAN+U was typically a third of HSE06's.", "The ground state leaves out spin–orbit coupling, which is strong on Ru, and can change or remove the moments, and with them the order and any gap."]}, "run_times": {"this_calculation": ["r²SCAN single point with force-theorem magnetic anisotropy, stopped by an error, 3 runs (18 atoms, 60 k-points, spin-polarised): 2.0 to 3.9 min each on 16 vCPUs (Intel Xeon), summing to 9.4 min."]}}